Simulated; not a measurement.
{"formula": "Fr2IF", "space_group": "P4/nmm", "property": "refractive index and optical absorption", "method": {"name": "r²SCAN+rVV10 by independent particles, moved to HSE06's gap, without excitons, local fields, phonons or spin–orbit coupling", "program": "dft", "known_error": "In our tests on 54 crystals with direct gaps over 1.2 eV, it missed the refractive index measured below the gap by 3% on average, while Abbe numbers were about a quarter too high, and absorption near the edge was often only half the measured."}, "notes": ["If p, d or f levels of I form a band edge, spin–orbit coupling mixes them, which can brighten a weak or forbidden transition, though not one that parity forbids.", "The onsets rest on HSE06's gap, which is too narrow in such halides, and leave out excitons, which lower a real edge and so take back part of that error. In our tests on five, that gap lay from 1.5 eV under the measured edge of absorption to 0.3 above it.", "The remaining notes are on the crystal's structure and ground state.", "Nearly all the compounds of Fr from which the hull is built are copies of like elements' compounds, so a missing competing phase is likelier than usual.", "The gap of a halide in r²SCAN+rVV10 is typically 25 to 35% too narrow, by our tests.", "With spin–orbit coupling a gap in r²SCAN+rVV10 is usually too narrow, so it needn't be nearer the real one than the gap without."], "caution": "Some of these results are doubtful; see the notes after them.", "structure": {"origin_choice": 2, "cell": {"a": 5.606, "c": 10.978}, "sites": [["Fr", "2a", 0.75, 0.25, 0], ["Fr", "2c", 0.25, 0.25, 0.3441], ["I", "2c", 0.25, 0.25, 0.7098], ["F", "2c", 0.25, 0.25, 0.0913]], "relaxed_in": "r²SCAN+rVV10", "starting_structure": "a guess, made by putting other elements into another crystal's structure, with its cell estimated from like compounds, by learned potentials and a fit to DFT's volumes"}, "values": {"refractive_index_at_long_wavelengths": 1.71, "electronic_permittivity": 2.92, "refractive_index_at_589_nm": 1.74, "refractive_index_at_589_nm_by_polarisation": {"across c": 1.74, "along c": 1.73}, "birefringence_at_long_wavelengths": 0.012, "birefringence_at_589_nm": 0.014, "abbe_number": 31, "onset_of_direct_absorption_at_1_per_μm_eV": 4.72, "onset_above_band_gap_eV": 0.06, "onset_of_direct_absorption_at_10_per_μm_eV": 5.41, "direct_absorption_at_589_nm_per_μm": 0, "efficiency_of_an_ideal_solar_cell_0.5_μm_thick_by_direct_absorption_percent": 0.0}, "ground_state": {"method": "r²SCAN+rVV10", "program": "dft", "energy_above_hull_meV_per_atom": 20, "magnetic_order": "none"}, "notes_on_the_results": {"notes": ["Every transition is moved up by 0.55 eV, which makes the least direct gap 4.66 eV, as in HSE06. That is also its band gap.", "The transition across r²SCAN+rVV10's least direct gap, at Γ, is forbidden or nearly so: its Kane energy 2|p|²/m is under 0.01 eV. The first transition at that point whose mean Kane energy is 1 eV or more lies 0.05 eV higher.", "The polarisations' onsets lie close together: their spread, from where one reaches 1 per μm to where all do, is 0.01 eV.", "Up to 12 eV, the mean ε₂, smoothed by 0.1 eV, has peaks of 2.7 at 6.2 eV, 3.5 at 7.3 eV, 3.6 at 8.2 eV and 2.0 at 10.0 eV.", "Spin–orbit coupling, which is left out, narrows the least direct gap by 0.39 eV, and may move the onsets by as much."]}, "run_times": {"this_property": ["HSE06 single point with band energies (8 atoms, 18 k-points, bands at 4 k-points): 15 s on 16 vCPUs (Intel Xeon).", "r²SCAN+rVV10 single point with independent-particle optics, 2 runs (8 atoms, 75 k-points): 39 s (1 k-point for the optics, 26 empty bands) and 4.8 min (58 empty bands, k·p interpolation between the k-points) on 4 vCPUs (Intel Xeon).", "Together these used 26 vCPU-minutes."]}}